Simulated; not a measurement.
{"formula": "CdThTeO6", "space_group": "P-31c", "property": "orbital make-up of the electronic states", "method": {"name": "r²SCAN, with Löwdin's projections of the states", "program": "our DFT code", "known_error": "In our tests on 61 crystals, our DFT code and VASP agreed within 0.05 eV on a centre and 1 point on a share nine times in ten, but another choice of orbitals often changes a share by 10 to 60% of itself, and typically moves a centre by 0.1 eV, or by 0.3 for an early metal's d and 0.7 for a metal's p."}, "notes": ["Our DFT code projects the states on free atoms' orbitals, made orthogonal by Löwdin's method, and our own script averages over energy, so counts and shares are approximate.", "A shell's centre is the mean energy of the middle 80% of its filled states, over all its element's atoms, and its marks are the means around their 10% and 90% points. Its count includes its share of the bonds, so a formally empty shell has one too.", "What a shell has below the lowest energy that is counted, as in the 2s bands of N, O and F, is left out, so its count can be short.", "In our tests against measurement (in arXiv:1505.05245 and arXiv:2007.11150), r²SCAN put the d states of Zn and Cd 1.6 to 3.2 eV too high.", "Energies are from the valence-band top, and states are counted down to −12 eV, or −17 for Cd 4d and Te 5s. A shell may have gaps between its marks, so its centre is a mean and needn't be a level. Weight in a distant band can pull a mark far out, and the centre too.", "The shares of the highest filled and the lowest empty state are means over any states that are degenerate with them. Those within 0.3 eV can differ, since a flatter band nearby can outweigh that state.", "In reality the 5f states of Th are much changed by spin–orbit coupling and by correlation, which are left out, so their figures are only a rough guide.", "The d shell of Th is wide enough to take in part of the neighbours' states, so its weight in the filled states can be too high.", "The f shell of Th is empty in the free atom, so its count is mixed in from other states, and its weight in the filled states depends much on the projection.", "r²SCAN puts the empty f levels of Th too low, so their share of the lowest empty states can be too high.", "These states are calculated without spin–orbit coupling, which would split Te 5p, Th 5f and Th 6d.", "The remaining notes are on the crystal's structure and ground state.", "The gap in r²SCAN is typically 20 to 30% too narrow, by our tests."], "caution": "Some of these results are doubtful; see the notes after them.", "values": {"filled_shells": {"Cd 4d": {"electrons_per_atom": 9.9, "centre_eV": -6.07, "lower_mark_eV": -6.5, "upper_mark_eV": -3.9}, "Th 6d": {"electrons_per_atom": 1.3, "centre_eV": -3.05, "lower_mark_eV": -6.0, "upper_mark_eV": -0.9}, "Th 5f": {"electrons_per_atom": 0.6, "centre_eV": -1.87, "lower_mark_eV": -4.7, "upper_mark_eV": -0.4}, "Te 5s": {"electrons_per_atom": 0.7, "centre_eV": -8.99, "lower_mark_eV": -11.8, "upper_mark_eV": -8.4}, "Te 5p": {"electrons_per_atom": 1.2, "centre_eV": -5.04, "lower_mark_eV": -6.4, "upper_mark_eV": -3.9}, "O 2p": {"electrons_per_atom": 5.0, "centre_eV": -2.15, "lower_mark_eV": -5.3, "upper_mark_eV": -0.4}}, "shares_within_0.3_eV_of_the_valence_band_top_percent": {"O 2p": 89, "Cd 4d": 6, "Th 5f": 2, "Th 6d": 1, "the rest": 2}, "shares_within_0.3_eV_of_the_conduction_band_bottom_percent": {"O 2p": 24, "Te 5s": 17, "Th 5f": 3, "Th 6d": 1, "the rest": 54}, "shares_of_the_highest_filled_state_percent": {"O 2p": 91, "Cd 4d": 5, "Th 5f": 1, "Th 6d": 1, "the rest": 3}, "shares_of_the_lowest_empty_state_percent": {"O 2p": 22, "Te 5s": 15, "the rest": 62}}, "structure": {"cell": {"a": 5.487, "c": 9.741}, "sites": [["Cd", "2c", "1/3", "2/3", 0.25], ["Th", "2b", 0, 0, 0], ["Te", "2d", "2/3", "1/3", 0.25], ["O", "12i", 0.0496, 0.3735, 0.6363]], "relaxed_in": "r²SCAN", "starting_structure": "a calculated one from the Alexandria database"}, "ground_state": {"method": "r²SCAN", "program": "our DFT code", "energy_above_hull_meV_per_atom": 27, "magnetic_order": "none"}, "notes_on_the_results": {"notes": ["The rest of the states lies in shells that aren't named, such as most elements' outer s, or in no orbital, as between the atoms. At the conduction-band bottom it is so large that the named shells are a poor description. Most metals' empty p shells aren't projected on, so their neighbours' counts and shares take in part of that weight."]}, "run_times": {"this_property": ["Our DFT code, r²SCAN single point with density of states (18 atoms, 108 k-points, 864-point k-mesh for the density of states): 27 s on 16 vCPUs (Intel Xeon)."]}}